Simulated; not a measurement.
{"formula": "SmCuPCl", "space_group": "R-3m", "property": "refractive index and optical absorption", "method": {"name": "r²SCAN+rVV10 by independent particles, moved to HSE06's gap, without excitons, local fields, phonons or spin–orbit coupling", "program": "our DFT code", "known_error": "We have no test with 4f electrons held in the core, and in our tests on 54 other crystals with direct gaps over 1.2 eV, it missed the refractive index measured below the gap by 3% on average."}, "notes": ["Local fields would lower the index and the absorption most for light polarised perpendicular to its layers. In our tests on four layered semiconductors, that index less the one within the layers was 0.2 to 0.6 too high, so a large birefringence may be half the real one, and a small one many times too small or of the wrong sign. The 4f electrons of Sm are held in the core, so every transition from or to them is missing, and the real crystal can absorb light below these onsets.", "The onsets share the error of HSE06's gap. In our tests on 80 compounds of Cu or Ag, HSE06 missed the measured gap by 0.35 eV on average, and was usually too narrow.", "Coordinates of k are in the reciprocal axes of the conventional cell.", "The remaining notes are on the crystal's structure and ground state.", "Sm is calculated as trivalent, with its 4f electrons held in the core, so their moment and levels are left out. Its PAW file is pslibrary's, regenerated with an added f projector that was set by agreement with VASP.", "Sm's empty 4f level may really lie below the conduction band, and narrow the gap. Sm is really divalent in salts such as its diiodide, but is held trivalent here. So this crystal may really lie above a mixture that holds Sm²⁺.", "r²SCAN+rVV10 puts Cu's and Ag's filled d levels too high, so such a compound's gap is typically 0.6 to 1.1 eV too narrow, and can close."], "caution": "Some of these results are doubtful; see the notes after them.", "values": {"refractive_index_at_long_wavelengths": 2.99, "electronic_permittivity": 8.91, "refractive_index_at_589_nm": 3.53, "refractive_index_at_589_nm_by_polarisation": {"across c": 3.52, "along c": 3.58}, "birefringence_at_long_wavelengths": 0.116, "birefringence_at_589_nm": 0.06, "abbe_number": null, "onset_of_direct_absorption_at_1_per_μm_eV": 1.84, "onset_above_band_gap_eV": 0.59, "onset_of_direct_absorption_at_10_per_μm_eV": 1.96, "direct_absorption_at_589_nm_per_μm": 10, "efficiency_of_an_ideal_solar_cell_0.5_μm_thick_by_direct_absorption_percent": 16.0}, "structure": {"cell": {"a": 3.975, "c": 37.156}, "sites": [["Sm", "6c", 0, 0, 0.0827], ["Cu", "6c", 0, 0, 0.3095], ["P", "6c", 0, 0, 0.3736], ["Cl", "6c", 0, 0, 0.2053]], "relaxed_in": "r²SCAN+rVV10", "starting_structure": "a calculated one from the Alexandria database"}, "ground_state": {"method": "r²SCAN+rVV10", "program": "our DFT code", "energy_above_hull_meV_per_atom": 23, "magnetic_order_without_4f_moments": "none"}, "notes_on_the_results": {"notes": ["Every transition is moved up by 0.59 eV, which makes the least direct gap 1.84 eV, as in HSE06. The band gap in HSE06 is 1.25 eV, and without phonons nothing is absorbed between the two.", "The transition across r²SCAN+rVV10's least direct gap, at the zone-boundary point k = (0.5, 0, 0.5), is weak: its Kane energy 2|p|²/m is 0.44 eV, as a mean over polarisations (0.67 across c and 0.00 along c). The first transition at that point whose mean Kane energy is 1 eV or more lies 0.98 eV higher.", "Some polarisation reaches 1 per μm at 1.84 eV, and at 2.17 eV all of them do, a spread of 0.33 eV. By axis, it is first reached at 1.84 eV across c and 2.17 eV along c.", "Up to 9 eV, the mean ε₂, smoothed by 0.1 eV, has peaks of 13 at 2.8 eV, 6.8 at 5.9 eV and 6.0 at 8.4 eV.", "Light of 589 nm lies above the direct gap, so the index there is the real part of a complex one, which we haven't tested and which can change fast with the wavelength. The mean index rises by 0.4689 from 656 to 486 nm, for an Abbe number of 5.4, which doesn't count, since the crystal absorbs at or near those wavelengths.", "Sunlight (AM1.5G) offers 37.4 mA/cm² above the band gap of 1.25 eV, of which a film 500 nm thick on a mirror, with no reflection at its front, absorbs 18.5 by direct transitions. With only the radiative loss of a perfect absorber with that gap, a film's efficiency would be 16.0%. With so indirect a gap a real film also absorbs with a phonon's help, as silicon does, and could be far more efficient."]}, "run_times": {"this_property": ["Our DFT code, HSE06 single point with band energies (8 atoms, 100 k-points, bands at 2 k-points): 70 s on 16 vCPUs (Intel Xeon).", "Our DFT code, HSE06 single point (8 atoms, 100 k-points): 33 s on 16 vCPUs (Intel Xeon).", "Our DFT code, r²SCAN+rVV10 single point with independent-particle optics (8 atoms, 196 k-points, 85 bands, k·p interpolation between the k-points): 61 s on 4 vCPUs (Intel Xeon).", "Our DFT code, r²SCAN+rVV10 single point with independent-particle optics (8 atoms, 196 k-points, 1 k-point for the optics, 22 empty bands): 33 s on 4 vCPUs (Intel Xeon).", "Together these used 34 vCPU-minutes."]}}